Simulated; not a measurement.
{"formula": "La2RhBi4", "space_group": "P-4m2", "property": "surface energy and work function", "of": {"face": "(0 0 1)", "terminations": ["2 Bi, with La at 2.66 Å beneath it as cut", "La, with Bi at 0.91 Å beneath it as cut"]}, "method": {"name": "r²SCAN+rVV10 on a slab", "program": "dft", "known_error": "In our r²SCAN tests, work functions were 0.2 eV too low on average and up to 0.7 (37 faces of 16 crystals), and five elements' mean surface energies within 21% of measurement; compounds' are untested."}, "notes": ["The surface stress is rough: in our test on one face of a metal, it went from 0.8 to 1.9 N/m with the mesh and the thickness.", "The cut breaks 18.7 La–Bi (3.53 Å) bonds per nm², for the two new faces together.", "The slab's two sides differ, so its energy and stress are their means, and any pair of numbers is in the order of the terminations.", "The slab is bare and stoichiometric. A learned potential (PET-OMat) chose its cut and starting positions, from which r²SCAN+rVV10 relaxed it, with its middle held. A reconstruction may have been missed, and no other thickness was tried.", "The values leave out spin–orbit coupling."], "caution": "Some of these results are doubtful; see the notes after them.", "structure": {"cell": {"a": 4.63, "c": 9.824}, "sites": [["La", "2g", 0, 0.5, 0.2291], ["Rh", "1a", 0, 0, 0], ["Bi", "1c", 0.5, 0.5, 0.5], ["Bi", "1d", 0, 0, 0.5], ["Bi", "2g", 0, 0.5, 0.8638]], "relaxed_in": "r²SCAN+rVV10", "starting_structure": "a calculated one, made by putting other elements into a structure from the Materials Project or the Crystallography Open Database and relaxing it with the learned potential PET-OMat", "slab": {"atoms": 14, "thickness_A": 19.6, "surface_cell": {"a": 4.63, "b": 4.63, "gamma": 90.0}}}, "values": {"mean_surface_energy_J_per_m2": 0.82, "work_function_eV": [5.0, 2.74], "mean_tensile_surface_stress_averaged_over_directions_N_per_m": 0.0, "outer_atoms_move_out_from_slab_middle_A": [{"Bi": {"least": -0.09, "greatest": 0.01}}, {"La": -0.45}]}, "ground_state": {"method": "r²SCAN+rVV10", "program": "dft", "energy_above_hull_meV_per_atom": 80, "magnetic_order": "none"}, "notes_on_the_results": {"notes": ["Another cut of this face, which the learned potential puts about as low or lower, wasn't calculated to the end or failed a check."]}, "run_times": {"this_property": ["The learned potential PET-OMat, first guess at the structure, which DFT may not use (7 atoms): 12 s on 4 vCPUs (AMD EPYC).", "The learned potential PET-OMat, screening and relaxations of candidate slabs, 3 runs (at most 112 atoms): from 66 s (1 face) to 5.1 min (12 faces) on 16 vCPUs, summing to 7.3 min.", "r²SCAN+rVV10 relaxation in a fixed cell, 6 runs (cell with vacuum): from 22 s (14 atoms, 64 k-points, 5 steps) to 9.7 min (56 atoms, 16 k-points, 7 steps) on 16 vCPUs, summing to 22 min.", "r²SCAN+rVV10 single point, 12 runs: from 8 s (7 atoms, 1,008 k-points) to 3.0 min (28 atoms, 81 k-points, cell with vacuum) on 16 vCPUs, summing to 14 min.", "Together these used 12 vCPU-hours.", "These runs were for 6 cuts of its faces together."]}}